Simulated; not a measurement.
{"film": "amorphous In–Ga–Zn oxide (In:Ga:Zn = 3:1:2)", "defect": "an oxygen vacancy", "method": "Plane-wave PAW DFT in VASP 6.6.1, with the potentials In_d, Ga_d_GW, Zn, O and H, at 450 eV, in a periodic amorphous cell of about 72 metal atoms, made self-consistent at the one k-point (¼, ¼, ¼). Each run begins with a rough one in PBEsol, which in a charged cell gives a BRMIX warning, as it starts from neutral atoms. Every run is a single point at a structure that r²SCAN relaxed in our DFT code, in a cell that a learned potential had quenched. A defect's structure is a minimum from a search about one site. It needn't be the lowest there, nor its charge the stable one. The cell has one defect for about 100 O, and a uniform background cancels any charge. Its O are matched to the perfect film's by the least movement, which also names any vacant site, and a distance from the defect is from the nearest of that site and its H. r²SCAN and LAK are meta-GGAs, and HSE06 is a screened hybrid. A shift is a core electron's binding energy, as XPS sees it, less its element's mean in the perfect cell. An initial-state shift has no hole, and is that of the depth of r²SCAN's 1s level, for the metals too. A shift with the hole comes from the cost in total energy of taking an electron from one atom's O 1s, In 3d, Ga 2p or Zn 2p shell and out of the cell, while the valence electrons relax, without spin, and the atoms and the other core electrons are held. That cost less the 1s level's depth is set against its mean over eight O, or two atoms of that metal, drawn at random from the perfect cell, and the difference is added to the initial-state shift. A defect's cell is aligned with the perfect one on the levels of the half of the atoms that lie furthest from the defect. The atoms described are any hydroxyl's O, the nearest metal to any H on metal and, where electrons are trapped, the nearby metal or pair of metals whose spheres gain most s electrons in r²SCAN. Beside an H, those must also match the metals that hold the electrons in our DFT code. If that leaves no O or no metal, the most changed one is added, which is that within 4 Å whose 1s level the defect moves most, up or down. In, Ga and Zn count as bonded to O within 2.65, 2.35 and 2.5 Å, and to H within 2.45, 2.2 and 2.25, and H to O within 1.3.", "film's_making": "The film is modelled by 7 cubic, periodic and stoichiometric cells of 168 atoms, with no surface and no hydrogen of their own. A learned potential cooled each from a melt, at 10 K/ps from 1,900 to 700 K, at no pressure. 1 more of this film's cells was dropped for beginning to crystallise. r²SCAN relaxed the cells to zero pressure, though a cube keeps a shear stress of about 1 GPa, and aged them: it put a vacancy (neutral, and +2) or a proton at each O, or a hydride beside each metal atom, relaxed, undid that and relaxed again, and kept any form that was over 0.04 eV lower with no O–O or metal–metal bond. A wider search can still find lower ones. A sputtered or ALD film isn't made so, and its structure may differ.", "known_errors": "An initial-state shift can have the wrong sign beside a defect: in our first 450 or so defects, r²SCAN's hole added 0.4 to 1.0 eV at a hydroxyl, and took 0.3 to 1.0 eV from a metal with trapped electrons, 0.2 ± 0.1 from a hydride's metal and 0.1 ± 0.2 from an O beside a vacancy. Beside a charged defect that was alone, with no free carriers, the shifts would be roughly 0.2 eV higher for each positive charge and lower for each negative one, which can be 100% of them, and that isn't added. The few drawn atoms leave the zero of the shifts with a hole unsure by about 0.04 eV, or 8% of a shift of 0.5 eV. In five defects' cells, a cutoff of 600 eV or four k-points moved r²SCAN's shifts by at most 0.01 eV, or 2% of their mean size. Between gases, such shifts were within about 5% of those of PySCF with all electrons, though each metal had only two or three gases. No larger cell was tried, and no second code has repeated a film.", "lab_check": "Against hydroxyls' measured O 1s shifts in eight crystalline hydroxides and oxyhydroxides, r²SCAN's were 14% (0.16 eV) off on average, mostly too small, which passes our bar of 25%. LAK's and HSE06's were 12% off. In amorphous InGaZnO₄, ZnGa₂O₄ and ZnAl₂O₄, seven separations of O 1s from a metal's line, less the same in that metal's own oxide, were 92% (0.23 eV) off in r²SCAN, which misses that bar, though the sources themselves scatter by 0.1 to 0.3 eV. The shifts of metal–metal bonds in GaSe and InSe had the right sign and were 33% too small, but are too few for a test. No shift at a vacancy or a hydride was checked.", "series": "XPS shifts: oxygen vacancies in amorphous In–Ga–Zn oxide (In:Ga:Zn = 3:1:2)", "cell": {"name": "cell 3, site 135", "atoms_with_no_defect": "In36 Ga12 Zn24 O96", "side_Å": 13.04, "film's_density_g/cm³": 6.19}, "charge": "0", "metals_about_the_vacant_site_in_the_perfect_film": "In2Ga", "atoms_within_4_Å_of_the_defect_or_described_below,_by_their_numbers_in_this_cell,_xyz_in_Å": "the vacant site: 0.00 0.00 0.00; Ga 45: 0.57 -1.35 0.35; In 14: 0.67 1.44 0.87; In 12: -1.57 0.98 -1.61; O 124: -0.24 2.35 -0.84; O 142: -2.49 0.56 0.33; O 135: -0.13 -2.66 -0.91; O 123: 2.43 -1.59 0.24; O 102: 0.36 -2.14 2.04; O 79: -1.89 -0.94 -2.27; O 106: 2.05 0.25 2.64; Ga 40: -1.99 -2.44 -1.17; Zn 65: -2.62 0.55 2.29; Zn 70: 0.57 -0.80 3.44; O 139: 2.30 2.79 0.24; O 131: -1.03 0.48 3.45; O 136: -0.05 3.10 2.03; Ga 36: 3.30 -0.73 1.65", "atoms": [{"line": "O 1s of atom 106", "is": "the most changed O within 4 Å", "neighbours_(and_how_many_O_each_metal_has)": "Ga at 1.87 Å (4 O), Zn at 1.98 Å (4 O), Zn at 1.99 Å (4 O), In at 2.54 Å (4 O)", "from_the_defect_Å": 3.35, "in_the_perfect_film": "Ga at 1.90 Å (4 O), Zn at 2.03 Å (4 O), Zn at 2.05 Å (4 O), In at 2.32 Å (5 O)", "moved_from_there_Å": 0.25, "initial-state_shift_in_r²SCAN_eV": 0.53, "of_which_the_change_from_the_perfect_film_eV": -0.43, "shift_with_the_hole_eV": {"r²SCAN": 0.41, "LAK": 0.41, "HSE06": 0.38}}, {"line": "In 3d of atom 14", "is": "a metal with a share of the trapped electrons", "neighbours": "O at 2.15, 2.15, 2.20 and 2.54 Å; nearest metal Ga at 2.84 Å", "from_the_defect_Å": 1.81, "in_the_perfect_film": "O at 2.07, 2.10, 2.13, 2.19 and 2.32 Å; nearest metal Zn at 3.09 Å", "moved_from_there_Å": 0.26, "s_electrons_gained_in_r²SCAN": 0.1, "initial-state_shift_in_r²SCAN_eV": 0.58, "of_which_the_change_from_the_perfect_film_eV": 0.22, "shift_with_the_hole_eV": {"r²SCAN": 0.03, "LAK": 0.05, "HSE06": 0.02}}, {"line": "Ga 2p of atom 45", "is": "a metal with a share of the trapped electrons", "neighbours": "O at 1.88, 1.88 and 1.94 Å; nearest metal In at 2.84 Å", "from_the_defect_Å": 1.5, "in_the_perfect_film": "O at 1.80, 1.85, 1.85 and 1.86 Å; nearest metal Ga at 3.10 Å", "moved_from_there_Å": 0.34, "s_electrons_gained_in_r²SCAN": 0.08, "initial-state_shift_in_r²SCAN_eV": 0.44, "of_which_the_change_from_the_perfect_film_eV": 0.36, "shift_with_the_hole_eV": {"r²SCAN": -0.14, "LAK": -0.14, "HSE06": -0.13}}], "other_atoms_within_4_Å": {"columns": "the atom (and its neighbours), its distance from the defect in Å, its initial-state shift in r²SCAN, and the change in that from the perfect film, in eV", "rows": ["In 12 (5 O, was 6 O) 2.45 -0.29 0.13", "O 124 (In3, was In3Zn) 2.51 -0.30 0.21", "O 142 (In2Zn, was In3Zn) 2.58 -0.73 -0.03", "O 135 (Ga3) 2.81 0.69 -0.12", "O 123 (InGa2) 2.91 0.31 -0.14", "O 102 (InGaZn) 2.98 0.07 -0.16", "O 79 (In2Ga) 3.10 -0.35 0.10", "Ga 40 (4 O) 3.36 -0.08 -0.02", "Zn 65 (4 O) 3.53 -0.32 0.01", "Zn 70 (4 O) 3.58 0.09 -0.17", "O 139 (In3Zn) 3.62 0.25 -0.13", "O 131 (GaZn3) 3.64 0.40 -0.13", "O 136 (InZn3) 3.71 0.07 -0.08", "Ga 36 (4 O) 3.76 -0.07 -0.24"]}, "initial-state_shifts_in_r²SCAN_of_the_cell's_95_O": {"mean_change_from_the_perfect_film_of_the_10_within_4_Å_eV": -0.09, "greatest_eV": {"here": 0.69, "at_the_same_sites_in_the_perfect_film": 0.96}, "number_over_+0.8_eV": {"here": 0, "at_the_same_sites_in_the_perfect_film": 2}}, "mean_seconds_for_one_hole_on_16_vCPUs,_with_the_last_two_starting_from_r²SCAN's_orbitals": {"the start in PBEsol": 258, "r²SCAN": 465, "LAK": 799, "HSE06": 2764}, "run_times": ["r²SCAN ground state, with core levels and field gradients, in VASP, 2 runs (167 to 168 atoms): 530 to 720 s each on 16 vCPUs (Intel Xeon).", "single points with a core hole in r²SCAN, then LAK, then HSE06, in VASP, 3 runs (167 atoms): 4,073 to 4,675 s each on 16 vCPUs (AMD EPYC, Intel Xeon).", "LAK ground state, with core levels and field gradients, in VASP (167 atoms): 712 s on 16 vCPUs (Intel Xeon).", "HSE06 ground state, with core levels and field gradients, in VASP (167 atoms): 4,020 s on 16 vCPUs (AMD EPYC)."]}